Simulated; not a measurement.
{"formula": "Y6CoIn2", "space_group": "Imm2", "property": "relaxed structure and formation energy", "method": {"name": "r²SCAN", "program": "dft", "known_error": "On magnetic metals in our tests, it missed measured formation enthalpies by 0.08 eV per atom and volumes by 2% on average. Its competing phases and elements may have used any of our builds. Put on one zero, their energies agreed within 0.13 meV per atom in nine of ten, but about one magnetic run in fifty ended in another state."}, "notes": ["A learned potential took the relaxation's first steps, and DFT finished it. No distortion of lower symmetry was looked for, except any that an order of spins or orbitals brings, so the crystal may be unstable against one.", "The hull is built from a list of measured and predicted phases of these elements, in the same method. Most of those were relaxed by a learned potential and then loosely by DFT, which in a few left the potential's cell as it was.", "In our tests the cohesive energies of 22 transition metals missed by 0.4 eV per atom on average, and a compound carries its elements' errors in proportion.", "The states at the Fermi level are averaged over about 0.1 eV.", "A label such as Y1 counts that element's sites, in the structure's order.", "The formation energy is relative to hcp Y (ferromagnetic in r²SCAN, unlike the real metal; the moments lower that metal by about 40 meV per Y atom), ferromagnetic fcc Co (lower in r²SCAN than its usual form) and tetragonal In.", "Our list of phases has no other structure of this formula, so none was compared.", "r²SCAN puts the magnetic metals Cr, Fe and Co too low in energy beside many of their compounds, so one that has been made can seem unstable, most of all where that element is among its competing phases. In our tests, the formation energies of CoSb, Co₂P, Zr₂Co, HfCo₂, FeGe, FeSi and Cr₃Si lay about 0.1 to 0.2 eV per atom above measured ones, but those of Pt's alloys with Cr or Fe (CrPt₃, FePt, FePt₃ and Fe₃Pt) lay about as far below.", "r²SCAN can give a metal moments that are too large, or that the real one lacks, and can choose the wrong order."], "caution": "Some of these results are doubtful; see the notes after them.", "values": {"formation_energy_eV_per_atom": -0.348, "energy_above_hull_meV_per_atom": 43, "cohesive_energy_eV_per_atom": 4.15, "band_gap_eV": 0.0, "states_at_fermi_level_per_eV_per_atom": 0.48, "unenhanced_sommerfeld_coefficient_mJ_per_K2_per_mol_of_atoms": 1.13, "density_g_per_cm3": 5.49, "volume_Å3_per_atom": 27.61, "magnetic_order": "ferrimagnetic", "kind_of_order_is_decided_in_this_method": false, "net_moment_μB_per_formula_unit": 2.01, "dimensions_of_bonding": 3, "is_polar": true, "nearest_neighbours_Å": {"Y–Co": 2.65, "Y–In": 3.2}, "neighbours": {"Y1 and Y5": "1 Co at 3.02 to 3.18 Å, 4 In at 3.20 to 3.29 Å and 8 Y at 3.45 to 3.92 Å", "Y2": "4 In at 3.44 Å and 8 Y (2 at 3.57, 4 at 3.65 and 2 at 3.92 Å)", "Y3 and Y6": "2 Co at 2.65 to 2.93 Å (86 to 92° apart), 2 In at 3.32 to 3.45 Å and 9 Y at 3.45 to 3.81 Å", "Y4": "4 In (2 at 3.25 and 2 at 3.32 Å), 1 Co at 3.50 Å and 8 Y (2 at 3.52, 4 at 3.63 and 2 at 3.92 Å)", "Co1": "9 Y (7 at 2.84 to 3.02 and 2 at 3.50 Å)", "Co2": "8 Y (2 at 2.65, 4 at 2.93 and 2 at 3.18 Å)", "In": "9 Y at 3.20 to 3.45 Å and 1 In at 3.22 Å"}, "shortest_distances_of_other_pairs_Å": {"Co–Co": 3.94}, "lowest_mixture_of_other_formulas": [{"formula": "Y8CoIn3", "space_group": "P6_3mc", "share_of_atoms": 0.857, "formation_energy_eV_per_atom": -0.428, "structure_is_from": "the Materials Project"}, {"formula": "Y12Co5In", "space_group": "Immm", "share_of_atoms": 0.143, "formation_energy_eV_per_atom": -0.167, "structure_is_from": "Alexandria"}], "energy_above_that_mixture_meV_per_atom": 43}, "structure": {"cell": {"a": 7.766, "b": 14.797, "c": 8.649}, "sites": [["Y", "2a", 0, 0, 0], ["Y", "2b", 0, 0.5, 0.4384], ["Y", "4c", 0.2249, 0, 0.6081], ["Y", "4d", 0, 0.2105, 0.5334], ["Y", "4d", 0, 0.308, 0.0909], ["Y", "8e", 0.2309, 0.3832, 0.7473], ["Co", "2a", 0, 0, 0.3493], ["Co", "2b", 0, 0.5, 0.9265], ["In", "8e", 0.2075, 0.1683, 0.8617]], "relaxed_in": "r²SCAN", "before_relaxation": {"source": "a calculated one from the Alexandria database", "space_group": "P-62m", "cell": {"a": 8.686, "c": 3.783}, "sites": [["Y", "3f", 0.3979, 0, 0], ["Y", "3g", 0.7661, 0, 0.5], ["Co", "1a", 0, 0, 0], ["In", "2d", "1/3", "2/3", 0.5]]}}, "notes_on_the_results": {"notes": ["The crystal's relaxation began in space group P-62m with 9 atoms in the primitive cell, and didn't keep that symmetry.", "The magnetic order is undecided, since the runs disagree on how the lowest states rank.", "Against the structure on which the magnetic orders were first compared, the lowest one's relaxation strains the crystal by up to 3.1% and shifts atoms by up to 0.52 Å.", "Relaxed from the crystal's structure, a start with parallel spins ends as low or lower, so the magnetic order is in doubt."]}, "run_times": {"relaxation_and_ground_state": ["The learned potential PET-OMat, first guess at the structure, which DFT may not use (9 atoms): 10 s on 4 vCPUs (AMD EPYC).", "r²SCAN single point, 8 runs: from 14 s (9 atoms, 275 k-points, light settings) to 76 s (18 atoms, 3×3×3 k-mesh, spin-polarised) on 4 vCPUs (AMD EPYC), summing to 6.0 min.", "r²SCAN single point, 8 runs (spin-polarised): from 19 s (9 atoms, 528 k-points, light settings) to 6.1 min (36 atoms, 132 k-points, light settings) on 16 vCPUs (AMD EPYC), summing to 17 min.", "r²SCAN relaxation, 5 runs (spin-polarised): from 30 s (9 atoms, 250 k-points, 5 steps) to 5.6 min (36 atoms, 42 k-points, 9 steps) on 16 vCPUs, summing to 10 min.", "r²SCAN single point with band energies (18 atoms, 200 k-points, bands at 95 k-points, spin-polarised): 2.4 min on 16 vCPUs (AMD EPYC).", "Together these used 8.4 vCPU-hours."]}}